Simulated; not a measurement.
{"formula": "Ag5SF2", "space_group": "Cm", "property": "plasma frequency and Fermi velocity", "method": {"name": "r²SCAN", "program": "The DFT code and BoltzTraP2 26.3.1", "known_error": "In our tests on 28 metals, its plasma frequencies missed the measured ones by 13% in the median and were mostly too high, most of all in the magnets Fe and FeSn, at 1.7 and 2.6 times the measured."}, "notes": ["BoltzTraP2 interpolated the bands from 1130 irreducible k-points. The sums over the Fermi surface are at 300 K, without spin–orbit coupling. The plasma frequency is Drude's, unscreened. All electrons are taken to have one mean free path λ, which isn't calculated. Correlations that make electrons heavier are left out."], "values": {"plasma_frequency_eV": 3.04, "rms_fermi_velocity_1e5_m_per_s": 6.21, "resistivity_times_mean_free_path_1e-16_ohm_m2": 35.9, "lowest_plasma_frequency_eV": 0.94, "highest_plasma_frequency_eV": 4.86, "resistivity_times_mean_free_path_along_best_axis_1e-16_ohm_m2": 14.5, "resistivity_times_mean_free_path_along_worst_axis_1e-16_ohm_m2": 254}, "structure": {"cell": {"a": 11.725, "b": 3.148, "c": 7.993, "beta": 117.08}, "sites": [["Ag", "2a", 0, 0, 0], ["Ag", "2a", 0.1312, 0, 0.6882], ["Ag", "2a", 0.2943, 0, 0.4968], ["Ag", "2a", 0.5712, 0, 0.3322], ["Ag", "2a", 0.7296, 0, 0.1588], ["S", "2a", 0.3166, 0, 0.9862], ["F", "2a", 0.4881, 0, 0.7549], ["F", "2a", 0.9484, 0, 0.4221]], "relaxed_in": "r²SCAN", "starting_structure": "a calculated one from the Alexandria database"}, "ground_state": {"method": "r²SCAN", "program": "dft", "energy_above_hull_meV_per_atom": 62, "magnetic_order": "none"}, "notes_on_the_results": {"notes": ["The plasma frequency is 4.86 eV along b, 1.80 along a and 0.94 normal to the ab plane, with a root mean square of 3.04. On their own k-mesh, these sums have 0.15 states per eV and atom at the Fermi level.", "The resistivity times λ is 14.5 × 10⁻¹⁶ Ω m² along b, 94.9 at 9° from a and 254 at 9° from the normal to the ab plane, with a harmonic mean of 35.9."]}, "run_times": {"this_property": ["r²SCAN single point with band energies, 5 runs (8 atoms, 400 k-points): from 14 s (bands at 148 k-points) to 27 s (bands at 1,130 k-points) on 16 vCPUs (AMD EPYC), summing to 1.7 min.", "BoltzTraP2, band interpolation and Boltzmann transport, 3 runs (8 atoms, 2 bands): from 2 s (148 irreducible k-points) to 6 s (1,130 irreducible k-points) on 4 vCPUs (Intel Xeon), summing to 11 s.", "Together these used 28 vCPU-minutes."]}}